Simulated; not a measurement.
{"formula": "Zr2Ni2AlBi", "space_group": "I-42d", "property": "lattice thermal conductivity", "of": {"temperature_K": 600}, "method": {"name": "the phonons' Boltzmann equation with three-phonon, four-phonon and isotope scattering, and wave-like tunnelling between branches, on forces from r²SCAN", "program": "The DFT code, phono3py 4.13 and FourPhonon 1.3, with our own scripts for the force constants", "known_error": "In our test of r²SCAN near 300 K on 44 crystals that are bonded in three dimensions, it lay typically 13% above single crystals' measured values and 50% above polycrystals', and one in ten was off by a factor of 2."}, "notes": ["The crystal is taken as perfectly ordered, and any mixing of its elements on one kind of site, as in a solid solution, would usually lower the conductivity, and greatly if their masses differ widely.", "The conductivity is a mean over directions, for the perfect lattice as it is at 0 K, whether or not that survives to this temperature.", "The force constants were fitted to the forces in 118 randomly displaced supercells, with Born charges found by perturbation theory with r²SCAN.", "The strongest bonds set the cubic forces' share, which says little of a loosely held atom.", "The carriers' medians are weighted by the heat that each mode carries, and that of the free path needn't be the product of the other two. These medians follow whichever modes still carry the heat, so more scattering can raise them.", "Branches are counted from the lowest at each wavevector.", "The phonons' mesh has 810 wavevectors, and a listed mode's share of the heat is that of all its equivalent wavevectors together. The modes nearest Γ also stand for the longer waves that the mesh misses, so their shares, and those of the lowest frequencies, depend on the mesh.", "Tunnelling between branches is in the conductivity, and is left out of the shares of the heat and of the medians.", "Wavevectors q are in the reciprocal axes of the conventional cell.", "The vibrations are calculated without spin–orbit coupling, which can shift them with such heavy atoms.", "The remaining notes are on the crystal's structure and ground state.", "In an intermetallic compound, boride, carbide or silicide of a transition metal, the gap in r²SCAN can be too wide as well as too narrow."], "values": {"conductivity_W_per_m_K": 4.3, "conductivity_by_axis_W_per_m_K": {"a": 4.5, "b": 4.5, "c": 3.8}, "isotopically_pure_conductivity_W_per_m_K": 4.3, "conductivity_in_100_nm_grains_W_per_m_K": 3.0, "conductivity_by_axis_within_one_100_nm_grain_W_per_m_K": {"a": 3.2, "b": 3.2, "c": 2.5}, "frequency_below_which_heat_is_carried_in_100_nm_grains_cm-1": {"50%": 69, "90%": 140}, "percent_of_heat_by_the_lowest_three_branches_in_100_nm_grains": 71, "lattice_thermal_diffusivity_mm2_per_s": 2.0, "isochoric_heat_capacity_MJ_per_m3_K": 2.16, "heat_carriers": {"median_free_path_nm": 33, "median_speed_km_per_s": 2.8, "median_lifetime_ps": 11, "percent_of_heat_capacity_that_carries_half_the_heat": 0.97}, "frequency_below_which_heat_is_carried_cm-1": {"50%": 59, "90%": 124}, "percent_of_heat_by_frequency_cm-1": {"0 to 40": 26, "40 to 60": 24, "60 to 80": 23, "80 to 100": 12, "100 to 120": 4, "120 to 140": 4, "140 to 160": 3, "over 160": 5}, "percent_of_heat_by_branch": {"1": 23, "2": 27, "3": 30, "4": 2, "5": 4, "6": 2, "7 to 36": 12}, "modes_that_carry_the_most_heat": [{"branch": 3, "at": "q = (1/9, 0, 0)", "equivalent_wavevectors": 4, "frequency_cm-1": 33, "speed_km_per_s": 5.4, "lifetime_ps": 37, "percent_of_heat": 4.6}, {"branch": 3, "at": "q = (1/9, 0, 1/5)", "equivalent_wavevectors": 8, "frequency_cm-1": 42, "speed_km_per_s": 5.0, "lifetime_ps": 24, "percent_of_heat": 4.1}, {"branch": 3, "at": "q = (0, 0, 1/5)", "equivalent_wavevectors": 2, "frequency_cm-1": 30, "speed_km_per_s": 5.3, "lifetime_ps": 53, "percent_of_heat": 2.8}, {"branch": 3, "at": "q = (1/9, 1/9, 1/5)", "equivalent_wavevectors": 8, "frequency_cm-1": 52, "speed_km_per_s": 4.7, "lifetime_ps": 18, "percent_of_heat": 2.5}, {"branch": 2, "at": "q = (1/9, 0, 1/5)", "equivalent_wavevectors": 8, "frequency_cm-1": 27, "speed_km_per_s": 3.2, "lifetime_ps": 34, "percent_of_heat": 2.5}, {"branch": 3, "at": "q = (2/9, 1/9, 1/5)", "equivalent_wavevectors": 16, "frequency_cm-1": 73, "speed_km_per_s": 4.3, "lifetime_ps": 11, "percent_of_heat": 2.3}, {"branch": 3, "at": "q = (1/9, 1/9, 0)", "equivalent_wavevectors": 4, "frequency_cm-1": 45, "speed_km_per_s": 5.0, "lifetime_ps": 23, "percent_of_heat": 2.1}, {"branch": 1, "at": "q = (1/9, 0, 1/5)", "equivalent_wavevectors": 8, "frequency_cm-1": 24, "speed_km_per_s": 2.8, "lifetime_ps": 31, "percent_of_heat": 1.7}], "heat_capacity_weighted_anharmonic_linewidth_percent_of_frequency": 1.4, "cubic_forces_at_classical_thermal_displacements_percent_of_harmonic": 17, "four_phonon_percent_of_heat_carrying_phonons_scattering": 5, "tunnelling_percent_of_conductivity": 4}, "structure": {"cell": {"a": 6.09, "c": 12.172}, "sites": [["Zr", "8c", 0, 0, 0.2425], ["Ni", "8d", 0.2361, 0.25, 0.125], ["Al", "4a", 0, 0, 0], ["Bi", "4b", 0, 0, 0.5]], "relaxed_in": "r²SCAN", "starting_structure": "a calculated one from the Open Quantum Materials Database"}, "ground_state": {"method": "r²SCAN", "program": "dft", "energy_above_hull_meV_per_atom": 0, "magnetic_order": "none"}, "notes_on_the_results": {"notes": ["The conductivity would be 5% higher without four-phonon scattering, and unchanged in the relaxation-time approximation.", "Our own correction for the longest sound waves, which phono3py's mesh samples poorly, gives 11% of the conductivity.", "The grains' walls are taken to scatter every phonon. The conductivity in grains includes 0.19 W/(m K) of tunnelling, which was calculated again with the walls' scattering added to the modes' widths. The values by axis within one grain include tunnelling.", "Tunnelling isn't calculated again for the mean values without four-phonon scattering and with one isotope of each element, but is held at 0.19 W/(m K).", "By the fitted force constants, the lowest optical mode at Γ is 82 cm⁻¹, moving the atoms mostly along c, with 72% of its kinetic energy on Bi and 24% on Zr; and the lowest mode of the waves that double the cell, at the zone-boundary point q = (0, 0, 1), is 64 cm⁻¹, moving the atoms mostly perpendicular to c, with 66% of its kinetic energy on Bi, 23% on Zr and 11% on Ni. A mode can be low because its atoms are heavy, so these shares needn't show which atom is held most loosely.", "A separate calculation of its harmonic spectrum, by frozen waves, found no imaginary mode at its own wavevectors."]}, "run_times": {"this_property": ["Drawing of randomly displaced supercells: 2 s on 4 vCPUs (AMD EPYC).", "r²SCAN single point, 112 runs: from 11 s (36 atoms, 12 k-points) to 42 s (60 atoms, 16 k-points) on 16 vCPUs, summing to 38 min.", "r²SCAN single point, 10 runs (36 atoms, 9 k-points): 22 to 31 s each on 4 vCPUs (AMD EPYC), summing to 4.6 min.", "r²SCAN DFPT permittivity and Born charges with their ground state (12 atoms, 200 k-points, further k-points of its own for the field's response): 69 s on 16 vCPUs (AMD EPYC).", "phono3py and FourPhonon, phonon Boltzmann transport with three-phonon scattering and randomly sampled four-phonon processes, after a fit of force constants to given forces (12 atoms, 810 three-phonon q-points): 4.5 min on 16 vCPUs (AMD EPYC).", "Together these used 12 vCPU-hours."]}}